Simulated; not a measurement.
{"formula": "La4Mn5Si4O22", "space_group": "C2/m", "property": "relaxed structure and formation energy", "method": {"name": "r²SCAN+U (U = 1.7 eV on Mn)", "program": "dft", "known_error": "On oxides and halides with a U in our tests, it missed measured formation enthalpies by 0.03 eV per atom and volumes by 1% on average. Its competing phases and elements may have used any of our builds. Put on one zero, their energies agreed within 0.13 meV per atom in nine of ten, but about one magnetic run in fifty ended in another state."}, "notes": ["A learned potential took the relaxation's first steps, and DFT finished it. No distortion of lower symmetry was looked for, except any that an order of spins or orbitals brings, so the crystal may be unstable against one.", "The hull is built from a list of measured and predicted phases of these elements, in the same method. Most of those were relaxed by a learned potential and then loosely by DFT, which in a few left the potential's cell as it was.", "The energies of the metals with a U, and of O₂, F₂ and Cl₂, each have a shift that is fitted to measured formation enthalpies.", "A label such as La1 counts that element's sites, in the structure's order.", "The formation energy is relative to double hcp La, Mn's fitted energy, diamond Si and O₂'s fitted energy.", "Our list of phases has no other structure of this formula, so none was compared.", "Its gap is called direct or indirect in the zone of the magnetic cell, which is twice as large as the crystal's primitive cell and folds its bands.", "In our tests on oxides of divalent Mn or Ni, the gap in r²SCAN with a U was mostly too narrow, by up to 1.8 eV.", "r²SCAN+U can choose the wrong magnetic order, or give one to a crystal that really has none."], "caution": "Some of these results are doubtful; see the notes after them.", "values": {"formation_energy_eV_per_atom": -3.002, "energy_above_hull_meV_per_atom": 0, "band_gap_eV": 1.24, "gap_is_direct": false, "least_direct_gap_eV": 1.38, "density_g_per_cm3": 5.13, "volume_Å3_per_atom": 11.98, "magnetic_order": "antiferromagnetic", "kind_of_order_is_decided_in_this_method": true, "net_moment_μB_per_formula_unit": 0.0, "dimensions_of_bonding": 3, "is_polar": false, "nearest_neighbours_Å": {"Si–O": 1.59, "Mn–O": 1.86, "La–O": 2.46}, "neighbours": {"La1": "8 O (7 at 2.46 to 2.60 and 1 at 3.03 Å) [2 more O at 3.15 Å]", "La2": "10 O at 2.51 to 2.92 Å", "Mn1": "6 O (2 at 2.12 and 4 at 2.21 Å) [MnO₆ octahedron, angles 79 to 101°]", "Mn2": "6 O (2 at 1.86, 2 at 1.90 and 2 at 1.92 Å) [MnO₆ octahedron, angles 84 to 96°]", "Mn3": "6 O (5 at 1.93 to 2.04 and 1 at 2.51 Å) [MnO₆ octahedron, uneven bonds, angles 81 to 99°]", "Si1 and Si2": "4 O at 1.59 to 1.65 Å [SiO₄ tetrahedron, angles 105 to 115°]", "O1": "1 Si at 1.59 Å, 1 Mn at 2.12 Å (Si–O–Mn 138°) and 2 La at 2.92 Å", "O2": "3 Mn (2 at 1.86 and 1 at 2.04 Å)", "O3": "2 Si at 1.63 and 1.65 Å (171° apart)", "O4": "1 Si at 1.60 Å and 2 La at 2.51 and 2.60 Å", "O5": "3 Mn (2 at 1.90 and 1 at 2.51 Å, the nearest two 96° apart) and 2 La at 2.65 and 3.03 Å", "O6": "1 Si at 1.65 Å, 1 Mn at 1.92 Å (Si–O–Mn 122°) and 2 La at 2.54 and 2.67 Å", "O7": "1 Si at 1.63 Å, 1 Mn at 2.21 Å (Si–O–Mn 133°) and 2 La at 2.49 and 2.67 Å", "O8": "2 Mn at 1.93 and 1.94 Å (94° apart) and 2 La at 2.46 and 2.53 Å"}, "shortest_distances_of_other_pairs_Å": {"Mn–Mn": 2.77, "Mn–Si": 3.13, "La–Mn": 3.24, "Si–Si": 3.26, "La–Si": 3.32}, "lowest_mixture_of_other_formulas": [{"formula": "La2Si2O7", "space_group": "P-1", "share_of_atoms": 0.419, "formation_energy_eV_per_atom": -3.584, "structure_is_from": "the Materials Project"}, {"formula": "LaMn2O5", "space_group": "Pbam", "share_of_atoms": 0.305, "formation_energy_eV_per_atom": -2.631, "structure_is_from": "the Materials Project"}, {"formula": "Mn7SiO12", "space_group": "I4_1/acd", "share_of_atoms": 0.191, "formation_energy_eV_per_atom": -2.225}, {"formula": "SiO2", "space_group": "P3_221", "share_of_atoms": 0.086, "formation_energy_eV_per_atom": -3.12, "structure_is_from": "the Materials Project"}], "energy_above_that_mixture_meV_per_atom": -7}, "structure": {"cell": {"a": 14.077, "b": 5.585, "c": 11.708, "beta": 114.3}, "sites": [["La", "4i", 0.2621, 0, 0.2392], ["La", "4i", 0.448, 0, 0.7521], ["Mn", "2a", 0, 0, 0], ["Mn", "4h", 0, 0.2478, 0.5], ["Mn", "4i", 0.2314, 0, 0.499], ["Si", "4i", 0.087, 0, 0.7626], ["Si", "4i", 0.3344, 0, 0.9502], ["O", "4i", 0.0027, 0, 0.82], ["O", "4i", 0.0824, 0, 0.4858], ["O", "4i", 0.2076, 0, 0.8651], ["O", "4i", 0.3637, 0, 0.0973], ["O", "4i", 0.4139, 0, 0.5121], ["O", "8j", 0.074, 0.2453, 0.6795], ["O", "8j", 0.1219, 0.2692, 0.0984], ["O", "8j", 0.2104, 0.2521, 0.3768]], "relaxed_in": "r²SCAN+U (U = 1.7 eV on Mn)", "before_relaxation": {"source": "a calculated one from the Materials Project", "space_group": "C2/m", "cell": {"a": 14.159, "b": 5.679, "c": 11.817, "beta": 114.3}, "sites": [["La", "4i", 0.2619, 0, 0.2386], ["La", "4i", 0.4484, 0, 0.7521], ["Mn", "2a", 0, 0, 0], ["Mn", "4h", 0, 0.2489, 0.5], ["Mn", "4i", 0.2324, 0, 0.499], ["Si", "4i", 0.0871, 0, 0.7635], ["Si", "4i", 0.3348, 0, 0.9495], ["O", "4i", 0.0033, 0, 0.8219], ["O", "4i", 0.0845, 0, 0.4878], ["O", "4i", 0.208, 0, 0.8658], ["O", "4i", 0.365, 0, 0.097], ["O", "4i", 0.4121, 0, 0.5129], ["O", "8j", 0.0742, 0.2457, 0.6816], ["O", "8j", 0.1224, 0.2699, 0.1002], ["O", "8j", 0.2099, 0.2512, 0.3755]]}}, "notes_on_the_results": {"notes": ["Through its 8 O, La1 shares faces with 1 La and 1 Mn, edges with 2 La and 3 Mn, and corners with 1 La, 2 Mn and 5 Si. Through its 10 O, La2 shares faces with 1 La and 1 Mn, edges with 2 La, 4 Mn and 3 Si, and corners with 3 La, 2 Mn and 1 Si. Through its 6 O, Mn1 shares edges with 6 La, and corners with 6 Si. Through its 6 O, Mn2 shares edges with 4 La and 2 Mn, and corners with 4 Mn (Mn–O–Mn 131 to 132°) and 2 Si. Through its 6 O, Mn3 shares faces with 2 La, edges with 2 Mn, and corners with 4 La and 4 Mn (Mn–O–Mn 131 to 132°). Through its 4 O, Si1 shares edges with 2 La, and corners with 2 La, 3 Mn and 1 Si (Si–O–Si 171°). Through its 4 O, Si2 shares an edge with 1 La, and corners with 4 La, 2 Mn and 1 Si (Si–O–Si 171°).", "The relaxed crystal is itself among the listed phases, one from the Materials Project, and the Materials Project or the COD lists a sample in its space group.", "Occupations of the d shells' natural orbitals, out of 1 for each spin, with U = 1.7 eV on Mn: Mn1, majority 1.00 × 3, 0.99 × 2 and minority 0.09, 0.08, 0.02 × 3; Mn2, majority 0.99 × 3, 0.49, 0.46 and minority 0.36, 0.30, 0.14, 0.13 × 2; Mn3, majority 0.99 × 3, 0.96, 0.46 and minority 0.26, 0.14, 0.09, 0.08, 0.07.", "The electrons with a U may settle in several states, and this is the lowest that a search found in this cell."]}, "run_times": {"relaxation_and_ground_state": ["The learned potential PET-OMat, first guess at the structure, which DFT may not use (35 atoms): 9 s on 4 vCPUs (Intel Xeon).", "r²SCAN+U single point, 37 runs (spin-polarised): from 10 s (35 atoms, 30 k-points, light settings) to 91 s (70 atoms, 60 k-points) on 16 vCPUs (AMD EPYC), summing to 14 min.", "r²SCAN+U search for the lowest filling of the orbitals (35 atoms, 9 k-points, spin-polarised, light settings): 2.0 min on 4 vCPUs (AMD EPYC).", "r²SCAN+U search for the lowest filling of the orbitals (70 atoms, 4 k-points, spin-polarised, light settings): 29 s on 16 vCPUs (AMD EPYC).", "r²SCAN+U relaxation, 4 runs (spin-polarised): from 21 s (35 atoms, 30 k-points, 7 steps) to 44 s (35 atoms, 30 k-points, 6 steps) on 16 vCPUs (AMD EPYC), summing to 2.2 min.", "r²SCAN+U single point with band energies, 2 runs (70 atoms, 60 k-points, spin-polarised): 2.2 min (bands at 49 k-points) and 2.6 min (bands at 52 k-points) on 16 vCPUs (AMD EPYC).", "Together these used 5.8 vCPU-hours."]}}